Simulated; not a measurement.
{"formula": "CuSiO3", "space_group": "Pmma", "property": "band gap", "method": {"name": "HSE06, without phonons or spin–orbit coupling", "program": "dft", "known_error": "In our tests on nine magnetic oxides of copper, HSE06's gap was always wider than the measured one, by 1.4 eV on average."}, "notes": ["Whether the gap is direct is judged in the zone of the magnetic cell, which is 4 times as large as the crystal's primitive cell and folds its bands.", "Excitations within a partly filled d shell can absorb light far below this gap.", "The remaining notes are on the crystal's structure and ground state.", "A non-collinear magnetic order, of which none was calculated, may be lower.", "r²SCAN+rVV10 can choose the wrong magnetic order, or give one to a crystal that really has none."], "values": {"band_gap_eV": 4.32, "gap_type": "direct", "least_direct_gap_eV": 4.32, "sizes_of_the_largest_moments_within_atomic_spheres_μB": {"Cu": 0.77}}, "measured": ["Measured on Cu6Si6O18 (dehydrated dioptase, R-3): band gap 3.52 eV (powder, 300 K, UV-VIS reflectance)."], "structure": {"cell": {"a": 8.579, "b": 2.833, "c": 4.612}, "sites": [["Cu", "2a", 0, 0, 0], ["Si", "2f", 0.25, 0.5, 0.4125], ["O", "2e", 0.25, 0, 0.6014], ["O", "4j", 0.0938, 0.5, 0.2165]], "relaxed_in": "r²SCAN+rVV10", "starting_structure": "a calculated one from the Materials Project"}, "ground_state": {"method": "r²SCAN+rVV10", "program": "dft", "energy_above_hull_meV_per_atom": 56, "band_gap_eV": 1.76, "magnetic_order": "antiferromagnetic"}, "notes_on_the_results": {"notes": ["The remaining notes are on the crystal's structure and ground state.", "An estimate puts this formula's other structure higher. It rests on a stored DFT result in the DFT code's r²SCAN, shifted by a fit to the scale of the DFT code's r²SCAN+rVV10. Only the shift depends on a structure that a learned potential relaxed."]}, "run_times": {"this_property": ["HSE06 single point with band energies (40 atoms, 3×3×3 k-mesh, bands at 2 k-points, spin-polarised): 3.3 min on 32 vCPUs (AMD EPYC)."]}}